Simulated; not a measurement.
{"formula": "YAlGeO5", "space_group": "Pbam", "property": "Seebeck coefficient against doping and temperature", "of": {"carriers": "holes"}, "method": {"name": "Boltzmann equation at a constant relaxation time, on HSE06's bands with spin–orbit coupling, as our own script fitted them to its levels and r²SCAN's", "program": "The DFT code and BoltzTraP2 26.3.1", "known_error": "In our only tests with gaps over 1 eV in r²SCAN, on three oxides and TiCoSb, whose gaps reach 2.2 eV, it fell short of all 14 measured coefficients, typically by a third."}, "notes": ["BoltzTraP2 interpolated the bands from 109 k-points that symmetry leaves distinct, and misses further points near the edges by about 4 meV.", "Each mass is that of one parabolic band with as many holes and the same conductivity or Seebeck coefficient.", "The values without an axis are for grains of all orientations side by side.", "While one sign of carrier conducts, the coefficient depends on how the relaxation time changes with energy, and not on its length. The second set of values has scattering in proportion to the density of states, which in doped crystals missed measurements by more, nearly always falling short, and sometimes had the wrong sign.", "Doping only moves the Fermi level in the static crystal's bands, which is crude at 10²¹ per cm³. Phonon drag and polarons are left out, and whether the crystal can be so doped or so heated isn't calculated.", "The remaining notes are on the crystal's structure and ground state.", "The gap in r²SCAN is typically 20 to 30% too narrow, by our tests."], "caution": "Some of these results are doubtful; see the notes after them.", "structure": {"cell": {"a": 7.242, "b": 8.335, "c": 5.611}, "sites": [["Y", "4g", 0.1427, 0.3261, 0], ["Al", "4e", 0, 0, 0.2497], ["Ge", "4h", 0.1194, 0.6441, 0.5], ["O", "4f", 0, 0.5, 0.2861], ["O", "4g", 0.1614, 0.0534, 0], ["O", "4h", 0.1542, 0.0693, 0.5], ["O", "8i", 0.1058, 0.7875, 0.2545]], "relaxed_in": "r²SCAN", "starting_structure": "a calculated one from the Materials Project"}, "values": {"net_doping_per_cm3": [1e+18, 1e+19, 1e+20, 1e+21], "seebeck_coefficient_microvolt_per_K": {"300 K": [771, 573, 375, 180], "600 K": [818, 620, 421, 221], "900 K": [848, 649, 451, 252]}, "seebeck_coefficient_with_scattering_by_density_of_states_microvolt_per_K": {"300 K": [727, 529, 332, 149], "600 K": [817, 619, 421, 228], "900 K": [857, 659, 461, 264]}, "seebeck_coefficient_by_axis_microvolt_per_K": {"a": {"300 K": [770, 572, 374, 182], "600 K": [819, 621, 422, 223], "900 K": [846, 648, 449, 250]}, "b": {"300 K": [776, 578, 380, 182], "600 K": [815, 616, 418, 217], "900 K": [838, 640, 441, 241]}, "c": {"300 K": [750, 551, 354, 166], "600 K": [830, 632, 434, 240], "900 K": [890, 693, 495, 301]}}, "conductivity_over_relaxation_time_1e18_per_ohm_m_s": {"300 K": [0.0053, 0.053, 0.53, 4.9], "600 K": [0.0037, 0.037, 0.36, 3.4], "900 K": [0.0029, 0.029, 0.29, 2.7]}, "conductivity_over_relaxation_time_by_axis_1e18_per_ohm_m_s": {"a": {"300 K": [0.0048, 0.048, 0.47, 4.4], "600 K": [0.0033, 0.033, 0.33, 3.1], "900 K": [0.0026, 0.026, 0.26, 2.5]}, "b": {"300 K": [0.0092, 0.092, 0.91, 8.7], "600 K": [0.0064, 0.064, 0.63, 6.0], "900 K": [0.0048, 0.048, 0.48, 4.6]}, "c": {"300 K": [0.002, 0.02, 0.2, 1.7], "600 K": [0.0013, 0.013, 0.13, 1.2], "900 K": [0.0012, 0.012, 0.12, 1.1]}}, "fermi_level_below_the_valence_band_top_eV": {"300 K": [-0.17, -0.12, -0.05, 0.01], "600 K": [-0.4, -0.28, -0.16, -0.04], "900 K": [-0.64, -0.46, -0.28, -0.1]}, "conductivity_mass_in_electron_masses": {"300 K": [5.3, 5.3, 5.3, 5.7], "600 K": [7.7, 7.7, 7.7, 8.2], "900 K": [9.8, 9.8, 9.9, 10]}, "seebeck_mass_in_electron_masses": {"300 K": [8.6, 8.6, 8.5, 8.1], "600 K": [6.2, 6.2, 6.1, 5.8], "900 K": [5.2, 5.2, 5.2, 5.0]}, "highest_power_factor_over_relaxation_time_1e10_W_per_m_K2_s": {"300 K": 16, "600 K": 17, "900 K": 17}, "doping_at_that_power_factor_per_cm3": {"300 K": 1e+21, "600 K": 1e+21, "900 K": 1e+21}, "seebeck_coefficient_at_that_power_factor_microvolt_per_K": {"300 K": 180, "600 K": 221, "900 K": 252}, "gap_of_these_bands_eV": 5.94}, "ground_state": {"method": "r²SCAN", "program": "dft", "energy_above_hull_meV_per_atom": 0, "magnetic_order": "none"}, "notes_on_the_results": {"notes": ["The holes are so heavy that they may hop rather than move in bands, which the calculation assumes.", "The bands are r²SCAN's, corrected by a fit to HSE06's own levels at 36 k-points. Near the edges the fit misses a point that is left out of it by about 6 meV, on average.", "The bands have a gap of 5.94 eV, against a gap of 4.83 eV in r²SCAN with spin–orbit coupling.", "Within 0.3 eV of their top, the valence bands have maxima at Γ (one valley), at Γ (one valley, 0.03 eV lower), at the zone-boundary point k = (0.5, 0, 0.5) (one valley, 0.04 eV lower), at the zone-boundary point k = (0.5, 0.5, 0) (one valley, 0.07 eV lower) and further off at other points. Here k is in the reciprocal axes of the conventional cell. Near the valence band's top the fit misses one of HSE06's own levels by 26 meV, so a valley there may be only the fit's, and the holes' masses and coefficients may be well off. Valleys with a barrier of under 15 meV between them count as one.", "The highest power factor is sought among the dopings of 10¹⁷ to 10²¹ per cm³ that give the coefficient the carriers' own sign, and leave the Fermi level within 0.5 eV of the gap. At 300, 600 and 900 K it is still rising at one of those limits."]}, "run_times": {"this_property": ["r²SCAN+SOC single point with band energies, 6 runs (32 atoms, 24 k-points): from 16 s (bands at 4 k-points) to 53 s (bands at 63 k-points) on 16 vCPUs (AMD EPYC), summing to 2.9 min.", "Gaussian-process model of a hybrid's correction to the bands, 3 runs: 1 s each on 4 vCPUs (AMD EPYC), summing to 3 s.", "HSE06+SOC single point with band energies, 5 runs (32 atoms, 12 k-points, bands at 6 k-points, light settings): 65 to 75 s each on 32 vCPUs (AMD EPYC), summing to 5.8 min.", "BoltzTraP2, band interpolation and Boltzmann transport (32 atoms, 22 bands, 109 irreducible k-points): 5 s on 4 vCPUs (AMD EPYC).", "BoltzTraP2, band interpolation and search for valleys (32 atoms, 22 bands, 109 irreducible k-points): 2 s on 4 vCPUs (AMD EPYC).", "Together these used 3.9 vCPU-hours."]}}